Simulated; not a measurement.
{"formula": "SrIn2Se4", "space_group": "Fddd", "property": "point defect", "of": {"defect": "La on Sr's site", "site": ["Sr", "8a", 0.125, 0.125, 0.125]}, "method": {"name": "r²SCAN+rVV10 supercell at one k-point, searched from several starting structures in PBEsol, corrected for its size, and set against HSE06's band edges", "program": "VASP 6.6.1, with our DFT code for the band edges and the permittivity, and pydefect 0.10.1 for the correction", "known_error": "Twenty donors' levels were 0.15 eV from measured ones on average, but the seven deeper than 0.1 eV were 0.4 off and the worst 1.4; formation energies were 0.5 eV off for Schottky and Frenkel pairs, nearly all in halides, and a like calculation of neutral oxygen vacancies was 0.8 eV off."}, "notes": ["Charges from +1 to −1 were calculated, in a supercell of 56 atoms whose images lie 12.9 Å apart. There, at one mean-value k-point, away from Γ, VASP relaxed 14 defect structures with PBEsol, and then, with r²SCAN+rVV10, the best at each charge that the defect held. A relaxation stops, often at its first step in the second functional, once it is predicted to gain under 4 meV more in the first or 8 meV in the second, and that gain is counted. One that runs out of steps may have up to 50 meV left. The size correction (after Kumagai and Oba) uses a static permittivity of 8.7 to 11.7 by axis. Of three sites it is on the one that is lowest at a charge of +1, by 0.00 and 0.01 eV in PBEsol. Its other charges were started only there, and on another site its levels may differ.", "The remaining notes are on the crystal's structure and ground state.", "The gap in r²SCAN+rVV10 is typically 20 to 30% too narrow, by our tests."], "caution": "Some of these results are doubtful; see the notes after them.", "values": {"host_band_gap_eV": 2.55, "stable_charges": [1, 0], "further_charges_may_be_stable": true, "transition_levels": [{"charges": "+1/0", "above_valence_band_eV": null, "below_conduction_band_eV": null}], "formation_energy_with_fermi_level_at_valence_band_top_eV": {"+1": -1.42, "0": null}, "formation_energy_with_fermi_level_in_mid_gap_eV": -0.14, "growth_for_these_energies": {"favours_the_defect": "most", "chemical_potentials_from_elements_at_0_K_eV": {"La": -4.82, "Sr": -4.32}, "in_equilibrium_with": ["solid In₂Se₃ (structure by analogy)", "solid InSe from the Materials Project", "solid La₃InSe₆ (structure by analogy)"]}, "unpaired_electrons": {"+1": 0, "0": 1}}, "structure": {"origin_choice": 2, "cell": {"a": 13.551, "b": 21.907, "c": 21.977}, "sites": [["Sr", "8a", 0.125, 0.125, 0.125], ["Sr", "8b", 0.125, 0.125, 0.625], ["Sr", "16f", 0.125, 0.3722, 0.125], ["In", "32h", 0.0883, 0.0001, 0.9458], ["In", "32h", 0.1248, 0.2506, 0.4888], ["Se", "32h", 0.0014, 0.0901, 0.4999], ["Se", "32h", 0.0012, 0.3409, 0.2498], ["Se", "32h", 0.0094, 0.0014, 0.1577], ["Se", "32h", 0.0178, 0.2514, 0.5889]], "relaxed_in": "r²SCAN+rVV10", "starting_structure": "a calculated one from the Materials Project"}, "ground_state": {"method": "r²SCAN+rVV10", "program": "our DFT code", "energy_above_hull_meV_per_atom": 0, "magnetic_order": "none"}, "notes_on_the_results": {"notes": ["Aligned by the mean electrostatic potential, HSE06's valence-band top lies 0.26 eV below r²SCAN+rVV10's, and its conduction-band bottom 0.16 eV above r²SCAN+rVV10's, whose gap is 2.13 eV with the supercell's settings. Unless it is said below, a deep level stays put while those edges move, so its depth changes by that edge's shift.", "It isn't known whether the defect can turn negative.", "At a charge of +1, it has 8 Se at 3.15 to 3.23 Å, where Sr had 8 Se at 3.21 to 3.32 Å. At a charge of 0 the defect has the localised electron. 33% of its orbital is on one In, with 38% in all on three Se nearby. The In's 4 bonds to Se, of 2.55 to 2.64 Å, lengthen by between 0.20 and 0.25 Å.", "Where La has a partly filled d or f shell, its levels are less sure, since r²SCAN misplaces such a shell. At a charge of −1 the extra electrons spread widely from each of the search's usual starting structures that settled in PBEsol, whose conduction band lies too low. So four distorted starting structures were relaxed again at a k-point where that band lies 0.16 eV higher. None gave a settled structure with those electrons localised in the gap. A DX centre isn't ruled out.", "These further numbers aren't settled. The distortion that traps the electron costs 0.89 eV, so that its light would peak at 1.55 eV.", "At a charge of 0 the electron is loosely trapped. In our tests such ones came out up to 1.1 eV deeper than in HSE06, so that charge's energy and levels aren't settled.", "These numbers aren't settled, and are only for information. With the Fermi level at the valence-band top, the formation energy came out at 1.01 eV at a charge of 0. A localised carrier's energy is from an orbital of the distorted cell without it, and moves with its band edge from r²SCAN to HSE06. Counted from the valence-band top, the runs put the level (+1/0) at 2.43 eV.", "With the Fermi level less than 1.42 eV above the valence-band top its energy is below zero, so it would form until it had pushed the Fermi level back.", "Only the nearest neighbours are listed, so longer bonds may be left out. HSE06 often makes so wide a gap too narrow, by a few tenths of an eV or, in the widest, by over 2 eV, so levels may lie further from one edge or both than is given, and one just inside the true gap may be missed. The edges' error also passes into the formation energies of charged states, and of those with a shallow or localised carrier."]}, "run_times": {"this_property": ["Our DFT code, r²SCAN single point, 2 runs (56 atoms): 53 s (2×2×2 k-mesh) and 74 s (3×3×3 k-mesh) on 4 vCPUs (Intel Xeon 6975P-C).", "Our DFT code, r²SCAN single point with band energies, 3 runs (56 atoms): from 82 s (3×3×3 k-mesh, bands at 4 k-points) to 6.0 min (2×2×2 k-mesh, bands at 12 k-points) on 4 vCPUs, summing to 11 min.", "Our DFT code, HSE06 single point with band energies (56 atoms, 4 k-points, bands at 2 k-points): 10 min on 32 vCPUs (AMD EPYC).", "Our DFT code, r²SCAN DFPT Γ-point phonons, permittivity and Born charges with their ground state (56 atoms, 16 k-points, further k-points of its own for the field's response): 14 min on 16 vCPUs (AMD EPYC).", "pydefect, finite-size charge corrections, 21 runs: 2 to 3 s each on 4 vCPUs (Intel Xeon), summing to 43 s.", "Its runs, timed or not, include those on the perfect crystal, and any on an element, but not those behind its hull of competing phases."]}}